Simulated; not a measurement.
{"formula": "Y3Sc2Sn3", "space_group": "P6_3/mcm", "property": "relaxed structure and formation energy", "method": {"name": "r²SCAN", "program": "dft", "known_error": "On alloys and other crystals with few anions or none in our tests, it missed measured formation enthalpies by 0.05 eV per atom and volumes by 1.5% on average. Its competing phases and elements may have used any of our builds. Put on one zero, their energies agreed within 0.13 meV per atom in nine of ten, but about one magnetic run in fifty ended in another state."}, "notes": ["A learned potential took the relaxation's first steps, and DFT finished it. No distortion of lower symmetry was looked for, except any that an order of spins or orbitals brings, so the crystal may be unstable against one.", "The values with spin–orbit coupling rest on a further run, with no atom moved and the spins started along c. All the others leave it out.", "The hull is built from a list of measured and predicted phases of these elements, in the same method. Most of those were relaxed by a learned potential and then loosely by DFT, which in a few left the potential's cell as it was.", "In our tests the cohesive energies of 22 transition metals missed by 0.4 eV per atom on average, and a compound carries its elements' errors in proportion.", "The states at the Fermi level are averaged over about 0.1 eV.", "Our list of phases has no other structure of this formula, so none was compared.", "r²SCAN puts grey tin, the reference for Sn, about 0.1 eV per atom too far below white tin, the metal (against the real difference in Mehl et al., arXiv:2010.07168). So a metal's formation energy can be about 0.1 eV too high for each Sn atom, as our fit to measured intermetallics also finds, with a wide scatter. That changes its energy above the hull only where elemental Sn is a competing phase."], "caution": "Some of these results are doubtful; see the notes after them.", "structure": {"cell": {"a": 8.784, "c": 6.296}, "sites": [["Y", "6g", 0.2413, 0, 0.25], ["Sc", "4d", "1/3", "2/3", 0], ["Sn", "6g", 0.6007, 0, 0.25]], "relaxed_in": "r²SCAN", "before_relaxation": {"source": "a guess, made by putting other elements into another crystal's structure, and relaxing or resizing it with learned potentials", "space_group": "P6_3/mcm", "cell": {"a": 8.781, "c": 6.306}, "sites": [["Y", "6g", 0.2422, 0, 0.25], ["Sc", "4d", "1/3", "2/3", 0], ["Sn", "6g", 0.6008, 0, 0.25]]}}, "values": {"formation_energy_eV_per_atom": -0.837, "energy_above_hull_meV_per_atom": 0, "cohesive_energy_eV_per_atom": 4.61, "band_gap_eV": 0.0, "states_at_fermi_level_per_eV_per_atom": 0.49, "unenhanced_sommerfeld_coefficient_mJ_per_K2_per_mol_of_atoms": 1.17, "density_g_per_cm3": 5.63, "volume_Å3_per_atom": 26.29, "magnetic_order": "ferromagnetic", "kind_of_order_is_decided_in_this_method": false, "net_moment_μB_per_formula_unit": 0.71, "formation_energy_with_spin_orbit_eV_per_atom": -0.839, "band_gap_with_spin_orbit_eV": 0.0, "states_at_fermi_level_with_spin_orbit_per_eV_per_atom": 0.49, "dimensions_of_bonding": 3, "is_polar": false, "nearest_neighbours_Å": {"Y–Sn": 3.06, "Sc–Sn": 3.11}, "neighbours": {"Y": "5 Sn (2 at 3.06, 1 at 3.16 and 2 at 3.44 Å), 6 Y (2 at 3.67 and 4 at 3.79 Å) and 4 Sc at 3.75 Å", "Sc": "6 Sn at 3.11 Å, 2 Sc at 3.15 Å and 6 Y at 3.75 Å", "Sn": "5 Y (2 at 3.06, 1 at 3.16 and 2 at 3.44 Å), 4 Sc at 3.11 Å and 2 Sn at 3.61 Å"}, "lowest_mixture_of_other_formulas": [{"formula": "Y5Sc5Sn6", "space_group": "Amm2", "share_of_atoms": 0.8, "formation_energy_eV_per_atom": -0.819, "structure_is_by_analogy": true}, {"formula": "Y5Sn3", "space_group": "P6_3/mcm", "share_of_atoms": 0.2, "formation_energy_eV_per_atom": -0.866, "structure_is_from": "the Materials Project"}], "energy_above_that_mixture_meV_per_atom": -9}, "notes_on_the_results": {"notes": ["The formation energy is relative to hcp Y (ferromagnetic in r²SCAN, unlike the real metal; the moments lower that metal by about 40 meV per Y atom), hcp Sc (ferromagnetic in r²SCAN, unlike the real metal; the moments lower that metal by about 40 meV per Sc atom) and grey Sn.", "The relaxed crystal is itself among the listed phases, one built by analogy with a form of Y₃Sc₂Pb₃.", "The magnetic order is undecided, since the lowest states are too close to rank with confidence. DFT often gives a metal weak moments that the real one lacks, so this one's may not be real."]}, "run_times": {"relaxation_and_ground_state": ["The learned potential PET-MAD, first guess at the structure, which DFT may not use (16 atoms): 10 s on 4 vCPUs (AMD EPYC).", "r²SCAN single point, 7 runs (16 atoms): from 15 s (96 k-points, light settings) to 93 s (96 k-points, spin-polarised, light settings) on 4 vCPUs (AMD EPYC), summing to 5.5 min.", "r²SCAN single point, 12 runs (spin-polarised): from 17 s (16 atoms, 96 k-points, light settings) to 2.6 min (32 atoms, 48 k-points, light settings) on 16 vCPUs, summing to 16 min.", "r²SCAN relaxation (16 atoms, 150 k-points, spin-polarised, 5 steps): 44 s on 16 vCPUs (AMD EPYC).", "r²SCAN single point with band energies (16 atoms, 288 k-points, bands at 78 k-points, spin-polarised): 56 s on 16 vCPUs (AMD EPYC).", "r²SCAN single point with density of states (16 atoms, 80 k-points, 640-point k-mesh for the density of states, spin-polarised): 24 s on 16 vCPUs (AMD EPYC).", "r²SCAN+SOC single point with density of states (16 atoms, 80 k-points, 640-point k-mesh for the density of states): 62 s on 16 vCPUs (AMD EPYC).", "Together these used 5.4 vCPU-hours."]}}